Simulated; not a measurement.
{"formula": "Sc2Co3Pt", "space_group": "R-3m", "property": "electric field gradients and quadrupole couplings", "method": {"name": "r²SCAN", "program": "dft", "known_error": "These runs use the DFT code's usual PAW data, as the ground state did."}, "notes": ["The gradients are for atoms at rest. Vzz is the tensor's principal value of largest size. A coupling is the size of eQVzz/h, for the isotope's tabulated quadrupole moment Q (Stone, IAEA, INDC(NDS)-0833, 2021).", "Spin–orbit coupling is left out, which can move the gradients at and beside Pt. In our tests it moved some heavy elements' by next to nothing, and Bi's in Bi₂Se₃ by over half.", "We haven't compared a gradient at Pt with measurement, so the known error doesn't cover it.", "The gradients are those of the magnetic state, whose order, uneven filling of the orbitals or slight distortion can give a site a gradient or an asymmetry that the structure's symmetry forbids. Where it makes a site's atoms differ, the largest is given. An NQR line leaves out the hyperfine field of that order, which would split it.", "The remaining notes are on the crystal's structure and ground state.", "r²SCAN puts the magnetic metals Cr, Fe and Co too low in energy beside many of their compounds, so one that has been made can seem unstable, most of all where that element is among its competing phases.", "r²SCAN can give a metal moments that are too large, or that the real one lacks, and can choose the wrong order."], "caution": "Some of these results are doubtful; see the notes after them.", "structure": {"cell": {"a": 4.805, "c": 13.248}, "sites": [["Sc", "6c", 0, 0, 0.3855], ["Co", "9d", 0.5, 0, 0.5], ["Pt", "3a", 0, 0, 0]], "relaxed_in": "r²SCAN", "starting_structure": "a calculated one from the Alexandria database"}, "values": {"sites": {"Sc": {"Vzz_1e21_V_per_m2": 0.53, "asymmetry": 0.0, "isotope": "45Sc", "quadrupole_coupling_size_MHz": 2.84, "highest_NQR_line_MHz": 0.608}, "Co": {"Vzz_1e21_V_per_m2": -4.07, "asymmetry": 0.59, "isotope": "59Co", "quadrupole_coupling_size_MHz": 41.3, "highest_NQR_line_MHz": 8.53}, "Pt": {"Vzz_1e21_V_per_m2": -33.9, "asymmetry": 0.0, "Vzz_axis": "along c"}}}, "ground_state": {"method": "r²SCAN", "program": "dft", "energy_above_hull_meV_per_atom": 8, "magnetic_order": "ferromagnetic"}, "notes_on_the_results": {"notes": ["By Löwdin's projections in the DFT code, Pt's d orbitals hold 9.02 electrons, and dxy + dx²−y² − (dxz + dyz)/2 − dz² is +0.05, with z along the axis of Vzz. These counts move charge from anions to cations, so they compare only between sites with like neighbours, and to about 0.03 electron. A positive imbalance makes Vzz more positive, but uneven p orbitals, which aren't counted, often outweigh it.", "The gradient at Pt is what is left of large parts that cancel.", "At Sc and Co, a coarser mesh of k-points may change the gradient by up to a quarter, or by 0.04 × 10²¹ V/m² where it is small."]}, "run_times": {"this_property": ["r²SCAN single point with electric field gradients (6 atoms, 17×17×17 k-mesh, spin-polarised): 82 s on 16 vCPUs (Intel Xeon).", "r²SCAN single point with electric field gradients on a coarser k-mesh as a check (6 atoms, 13×13×13 k-mesh, spin-polarised): 94 s on 4 vCPUs (Intel Xeon).", "r²SCAN single point (6 atoms, 1,200 k-points, spin-polarised): 77 s on 4 vCPUs (AMD EPYC).", "Together these used 33 vCPU-minutes."]}}